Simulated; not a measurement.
{"material": "amorphous SiO₂/largely crystalline HfO₂ with an oxide layer of 50% Ge and 50% V, at 3.6×10¹⁴ cations/cm²", "family": "thinner and thicker dipole layers between amorphous silica and largely crystalline hafnia", "design": {"dopant": "V", "codopant": "Ge", "share": 50, "cations": 4}, "added_cations_1e14_per_cm2": {"Ge": 1.81, "V": 1.81}, "method": "Learned potentials made this structure. NEP89 quenched the two films, and PET-MAD relaxed them, and then, with every mass set to 25 u, melted the middle of the stack at 5000 K, held it at 3200 K for 4.5 ps, cooled it to 1400 K in 9 ps and then to 100 K, and relaxed it. r²SCAN at 500 eV (PAW, Γ point, dipole correction) then relaxed it for up to 12 steps, towards 0.12 eV/Å. Atoms tagged 0 stayed where the potentials put them, and those tagged 2 moved as one body. The undoped stacks' and crystalline oxides' values were calculated beforehand in the DFT code, with the same PAW files. A threshold shift is the vacuum step of a blank, which is the same stack with a layer of HfO₂, less this stack's. The blank's layer has as many cations as this one. What HSE06 adds to the blank is taken from a blank with eight. No cell was tested for whether bonds still join the silica to the hafnia.", "check_against_measurements": "At this dose the method failed its check. With La, Al and Y, mean shifts from the blank were 0.165 V off, where predicting no shift gives 0.166, though the three came out in the measured order. From the stack with no layer, which wasn't the check's zero, they were 0.05 V off. The measured values were interpolated or scaled from other doses, and the other elements and quantities are unchecked at this one. No measured shift was compared for Ge. No measured shift was compared for V.", "limits": "There is no silicon channel, gate metal or fixed charge, and the layer was put at the interface by hand. The potentials have no explicit long-range electrostatics. PET-MAD's energies favour large dipoles more than r²SCAN's do, so it probably exaggerates differences between layers. The slab's free faces can set its gap. The melt's height is fixed by an assumed volume for each oxide, which the added thickness mostly repeats.", "note": "This is one small glass. Its step scatters from glass to glass by 0.6 to 1.2 V, depending on the layer, so only the mean of many is a prediction. A state's shares are as the DFT code divides it among the atoms, and another division would give other shares.", "zero_of_the_shifts": "The blank only adds HfO₂ to HfO₂, which should shift nothing, yet its vacuum step lies 0.21 ± 0.05 V from that of the stack with no layer, for an unknown cause. So the zero of these shifts is unsure by about that much, and those from the blank were mostly more negative than the measured ones. This layer's mean shift is negative from the blank and positive from the stack with no layer, so the calculation doesn't show which way it moves a threshold.", "threshold_shift_of_all_cells_V": {"mean": -0.14, "standard_error": 0.072, "cells": 121, "mean_from_the_stack_with_no_layer": 0.063}, "r2SCAN": {"vacuum_step_hafnia_less_silica_eV": -1.937, "slab_gap_eV": 2.693, "highest_filled_state_shares": {"Si": 0.0, "O": 0.95, "Hf": 0.04, "Ge": 0.0, "V": 0.01}, "lowest_empty_state_shares": {"Si": 0.0, "O": 0.26, "Hf": 0.04, "Ge": 0.0, "V": 0.7}, "threshold_shift_V": -0.036, "largest_force_left_eV_per_angstrom": 0.211, "dopants": {"Ge": {"effective_coordination_number": 3.97, "oxygen_bond_angstrom": 1.765, "share_of_its_oxygens_on_Si": 0.5, "share_of_its_oxygens_on_Hf": 0.62}, "V": {"effective_coordination_number": 3.71, "oxygen_bond_angstrom": 1.717, "share_of_its_oxygens_on_Si": 0.12, "share_of_its_oxygens_on_Hf": 0.75}}, "Si_O_Si_bridges": 43, "oxygens_on_one_Si": 10, "O_O_bonds": 0}, "structure_from_the_learned_potentials": {"cell_angstrom": [10.5, 10.5, 28.0], "elements": "Si O O O O O Si Si Si O O Si O O O O Si O Si O O Si Si O O O Si O O Si O O Si Si O Si O Si O O Si Si Si O O O O O Si O O O O O O O O O Si O O O Si O Si O Si O O O Si O Hf Hf Hf O O O O O O O O O O O O Hf Hf Hf O O Hf Hf Hf O Hf Hf O Hf Hf O O O O O Hf O O O Hf Hf O Hf O O O Hf O Hf O O O O O O O O Hf O O O O O O Hf Hf Hf O Hf O O O O Ge O V V O O O Ge O O O O O", "tags": "1110001011101001010110000001010001111000110010010101001010110110100101012222112221122111111211222121212111221111211122122111122222122121222111221111111111111", "positions_angstrom": [[9.874, 6.55, 10.73], [9.055, 5.456, 9.842], [5.734, 9.258, 10.257], [1.648, 9.165, 5.587], [3.771, 7.743, 5.209], [7.476, 1.032, 5.85], [0.678, 3.198, 13.279], [8.667, 5.42, 8.263], [2.99, 4.072, 14.811], [1.156, 1.74, 13.818], [4.969, 3.043, 11.262], [5.131, 8.196, 5.996], [8.58, 9.47, 11.634], [7.151, 5.95, 8.143], [3.136, 3.356, 7.152], [8.38, 9.621, 16.893], [9.757, 3.975, 6.24], [9.054, 6.884, 12.105], [4.71, 3.02, 7.124], [4.018, 0.63, 10.15], [1.883, 4.298, 9.335], [0.182, 9.459, 6.203], [2.316, 7.725, 5.905], [6.136, 0.165, 7.872], [9.752, 8.157, 5.865], [8.655, 4.036, 7.429], [6.038, 0.501, 6.312], [3.445, 9.343, 12.032], [9.465, 2.635, 5.435], [1.738, 4.646, 10.91], [4.958, 1.707, 6.186], [1.26, 6.576, 5.486], [10.224, 6.617, 6.05], [4.128, 9.473, 10.547], [7.12, 2.944, 14.702], [5.105, 1.925, 10.076], [4.781, 4.684, 17.628], [5.891, 5.716, 7.154], [1.317, 1.88, 8.454], [0.708, 3.971, 6.958], [6.646, 10.285, 9.357], [4.48, 4.292, 12.195], [0.189, 0.71, 8.612], [9.818, 6.382, 7.622], [9.138, 8.854, 14.046], [0.458, 9.828, 7.778], [9.933, 0.17, 5.487], [6.567, 1.2, 10.178], [9.016, 1.282, 6.203], [1.056, 3.405, 11.701], [6.062, 6.858, 5.98], [10.34, 0.193, 10.097], [9.345, 1.273, 7.824], [4.539, 5.926, 8.046], [3.525, 8.129, 9.75], [2.402, 7.455, 7.515], [10.031, 7.999, 10.002], [9.585, 5.311, 5.312], [3.128, 8.935, 13.606], [3.22, 4.996, 11.454], [4.741, 8.423, 7.567], [6.946, 8.008, 13.262], [9.309, 9.43, 10.197], [5.104, 2.772, 8.668], [8.482, 8.278, 12.694], [5.697, 9.625, 5.489], [1.774, 3.389, 8.023], [0.832, 5.973, 11.066], [5.662, 4.224, 6.554], [4.047, 3.716, 13.626], [3.788, 7.325, 8.322], [8.101, 9.622, 9.143], [4.436, 4.453, 22.351], [7.936, 9.706, 22.37], [6.186, 1.789, 21.255], [7.936, 0.674, 20.977], [2.684, 7.259, 19.177], [0.901, 5.041, 17.226], [6.188, 8.412, 22.739], [4.437, 3.2, 20.767], [7.94, 8.455, 20.784], [9.927, 9.771, 18.765], [4.93, 1.345, 17.156], [6.184, 5.601, 22.784], [6.183, 0.355, 22.791], [1.64, 8.246, 13.965], [6.162, 2.418, 19.218], [2.776, 5.898, 17.425], [8.009, 3.173, 18.668], [4.388, 8.672, 18.735], [6.183, 7.318, 19.131], [4.436, 0.673, 20.969], [6.018, 6.179, 17.34], [0.967, 3.334, 18.584], [4.436, 9.708, 22.366], [0.936, 0.674, 20.97], [0.936, 4.455, 22.357], [9.471, 5.686, 17.439], [4.439, 8.453, 20.783], [7.784, 8.375, 15.434], [7.935, 4.453, 22.355], [7.452, 4.972, 18.072], [2.686, 0.358, 22.787], [3.016, 2.776, 15.798], [6.159, 9.795, 18.406], [2.691, 4.409, 18.814], [2.688, 7.043, 21.264], [9.683, 3.161, 22.73], [9.673, 1.919, 19.024], [9.035, 3.854, 16.474], [4.276, 2.973, 18.615], [1.172, 8.708, 18.656], [9.689, 8.414, 22.74], [8.158, 8.58, 18.677], [9.737, 4.413, 19.0], [1.567, 7.632, 16.924], [7.937, 5.929, 20.971], [9.686, 1.792, 21.259], [9.79, 7.217, 15.775], [9.688, 7.044, 21.265], [2.688, 5.602, 22.784], [0.877, 1.876, 17.065], [5.562, 5.517, 12.524], [9.692, 7.208, 18.999], [2.631, 1.976, 19.165], [2.688, 3.162, 22.722], [0.932, 3.201, 20.773], [9.687, 0.357, 22.791], [2.686, 1.79, 21.253], [7.936, 3.202, 20.77], [1.525, 4.292, 14.124], [9.686, 5.602, 22.785], [0.938, 5.926, 20.971], [7.828, 7.243, 17.172], [0.937, 8.452, 20.783], [9.697, 0.727, 17.243], [0.936, 9.708, 22.366], [6.187, 7.044, 21.263], [6.185, 3.16, 22.724], [1.982, 1.084, 15.438], [2.778, 9.794, 18.494], [4.372, 7.407, 17.221], [4.438, 5.926, 20.966], [2.686, 8.414, 22.737], [5.636, 6.824, 13.68], [6.256, 9.89, 15.64], [8.689, 2.913, 14.997], [6.307, 0.421, 17.012], [6.392, 6.62, 15.274], [4.215, 7.758, 13.912], [3.316, 5.449, 15.552], [0.696, 8.246, 15.462], [9.605, 3.462, 13.544], [9.234, 1.322, 15.313], [0.659, 9.931, 16.149], [3.186, 10.223, 14.579], [7.681, 1.53, 17.355]]}, "structure_after_r2SCAN": {"cell_angstrom": [10.5, 10.5, 28.0], "elements": "Si O O O O O Si Si Si O O Si O O O O Si O Si O O Si Si O O O Si O O Si O O Si Si O Si O Si O O Si Si Si O O O O O Si O O O O O O O O O Si O O O Si O Si O Si O O O Si O Hf Hf Hf O O O O O O O O O O O O Hf Hf Hf O O Hf Hf Hf O Hf Hf O Hf Hf O O O O O Hf O O O Hf Hf O Hf O O O Hf O Hf O O O O O O O O Hf O O O O O O Hf Hf Hf O Hf O O O O Ge O V V O O O Ge O O O O O", "tags": "1110001011101001010110000001010001111000110010010101001010110110100101012222112221122111111211222121212111221111211122122111122222122121222111221111111111111", "positions_angstrom": [[9.992, 6.48, 10.693], [9.12, 5.416, 9.821], [5.828, 9.166, 10.216], [1.648, 9.165, 5.587], [3.771, 7.743, 5.209], [7.476, 1.032, 5.85], [0.912, 2.783, 13.006], [8.667, 5.42, 8.263], [3.08, 3.621, 14.709], [1.503, 1.34, 13.402], [5.096, 2.956, 11.196], [5.131, 8.196, 5.996], [8.667, 9.337, 11.675], [7.151, 5.95, 8.143], [3.136, 3.356, 7.152], [8.724, 8.967, 16.984], [9.757, 3.975, 6.24], [9.201, 6.751, 12.08], [4.71, 3.02, 7.124], [4.105, 0.532, 10.188], [1.989, 4.354, 9.271], [0.182, 9.459, 6.203], [2.316, 7.725, 5.905], [6.136, 0.165, 7.872], [9.752, 8.157, 5.865], [8.655, 4.036, 7.429], [6.038, 0.501, 6.312], [3.687, 9.111, 12.085], [9.465, 2.635, 5.435], [1.873, 4.591, 10.861], [4.958, 1.707, 6.186], [1.26, 6.576, 5.486], [10.224, 6.617, 6.05], [4.241, 9.377, 10.571], [7.592, 2.022, 14.713], [5.178, 1.844, 10.031], [5.146, 4.004, 17.587], [5.891, 5.716, 7.154], [1.317, 1.88, 8.454], [0.708, 3.971, 6.958], [6.707, 10.222, 9.321], [4.584, 4.128, 12.173], [0.189, 0.71, 8.612], [9.818, 6.382, 7.622], [9.386, 8.565, 14.075], [0.458, 9.828, 7.778], [9.933, 0.17, 5.487], [6.645, 1.138, 10.128], [9.016, 1.282, 6.203], [1.229, 3.245, 11.485], [6.062, 6.858, 5.98], [10.353, 0.168, 10.097], [9.345, 1.273, 7.824], [4.539, 5.926, 8.046], [3.558, 8.093, 9.758], [2.402, 7.455, 7.515], [10.128, 7.951, 9.998], [9.585, 5.311, 5.312], [3.372, 8.62, 13.627], [3.336, 4.904, 11.474], [4.741, 8.423, 7.567], [7.183, 7.708, 13.365], [9.369, 9.365, 10.212], [5.104, 2.772, 8.668], [8.648, 8.123, 12.719], [5.697, 9.625, 5.489], [1.774, 3.389, 8.023], [0.94, 5.89, 11.055], [5.662, 4.224, 6.554], [4.162, 3.392, 13.524], [3.788, 7.325, 8.322], [8.165, 9.554, 9.146], [4.867, 3.677, 22.397], [8.367, 8.93, 22.415], [6.617, 1.013, 21.3], [8.367, -0.102, 21.023], [3.09, 6.507, 19.217], [1.322, 4.365, 17.321], [6.619, 7.635, 22.785], [4.868, 2.424, 20.812], [8.371, 7.679, 20.83], [10.349, 9.02, 18.812], [5.356, 0.777, 17.138], [6.615, 4.824, 22.83], [6.614, -0.422, 22.836], [1.954, 7.783, 13.951], [6.575, 1.61, 19.263], [3.195, 5.199, 17.473], [8.385, 2.426, 18.756], [4.826, 7.97, 18.785], [6.641, 6.56, 19.15], [4.867, -0.103, 21.015], [6.438, 5.477, 17.319], [1.407, 2.634, 18.654], [4.866, 8.931, 22.412], [1.367, -0.102, 21.016], [1.367, 3.678, 22.403], [9.878, 4.973, 17.367], [4.869, 7.676, 20.829], [8.218, 7.761, 15.465], [8.366, 3.677, 22.401], [7.853, 4.145, 17.926], [3.117, -0.419, 22.833], [3.036, 2.283, 15.616], [6.529, 9.138, 18.439], [3.134, 3.681, 18.862], [3.119, 6.267, 21.31], [10.114, 2.385, 22.776], [10.049, 1.157, 19.128], [9.486, 3.593, 15.959], [4.703, 2.265, 18.651], [1.598, 7.977, 18.72], [10.12, 7.637, 22.786], [8.582, 7.82, 18.72], [10.091, 3.63, 18.894], [1.954, 6.978, 16.945], [8.368, 5.152, 21.017], [10.116, 1.016, 21.304], [10.16, 6.705, 15.687], [10.118, 6.268, 21.311], [3.119, 4.826, 22.83], [1.269, 1.222, 17.214], [5.707, 5.284, 12.55], [10.095, 6.462, 19.048], [3.104, 1.249, 19.211], [3.118, 2.385, 22.768], [1.362, 2.425, 20.819], [10.118, -0.42, 22.837], [3.117, 1.014, 21.299], [8.366, 2.425, 20.815], [1.621, 3.871, 13.998], [10.117, 4.825, 22.831], [1.369, 5.15, 21.016], [8.265, 6.523, 17.174], [1.367, 7.676, 20.829], [10.116, 0.023, 17.344], [1.367, 8.932, 22.411], [6.618, 6.268, 21.309], [6.616, 2.383, 22.77], [1.905, 0.676, 15.222], [3.204, 9.055, 18.633], [4.794, 6.709, 17.274], [4.868, 5.15, 21.012], [3.117, 7.638, 22.783], [5.878, 6.531, 13.746], [6.642, 9.342, 15.704], [9.157, 2.299, 14.822], [6.722, -0.183, 17.066], [6.699, 6.134, 15.272], [4.52, 7.533, 14.017], [3.496, 4.931, 15.527], [1.121, 7.67, 15.498], [9.8, 2.796, 13.239], [10.093, 0.881, 15.353], [1.003, 9.313, 16.205], [3.297, 9.89, 14.606], [8.18, 0.937, 17.291]]}, "run_times": ["melt and quench of 2 cells with the learned potential PET-MAD, 64 runs (157 atoms): 1,964 to 4,456 s each on 4 vCPUs (AMD EPYC, Intel Xeon).", "r²SCAN relaxation, 128 runs (157 atoms): 90 to 927 s each on 16 vCPUs (AMD EPYC, Intel Xeon).", "HSE06 single point, 4 runs (157 atoms): 409 to 701 s each on 16 vCPUs (AMD EPYC)."]}